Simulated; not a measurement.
{"formula": "Sc2IrPt3Sn4", "space_group": "P-4m2", "property": "electric field gradients and quadrupole couplings", "method": {"name": "r²SCAN", "program": "dft", "known_error": "These runs use's own PAW data, which differ from the ground state's."}, "notes": ["The gradients are for atoms at rest. Vzz is the tensor's principal value of largest size. A coupling is the size of eQVzz/h, for the isotope's tabulated quadrupole moment Q (Stone, IAEA, INDC(NDS)-0833, 2021). A site's number counts its element's sites in the structure's order.", "Spin–orbit coupling is left out, which can move the gradients at and beside Pt, Ir and Sn. In our tests it moved some heavy elements' by next to nothing, and Bi's in Bi₂Se₃ by over half."], "caution": "The crystal's structure or ground state is in some doubt; see the notes after the results.", "values": {"sites": {"Sc": {"Vzz_1e21_V_per_m2": 1.03, "asymmetry": 0.29, "isotope": "45Sc", "quadrupole_coupling_size_MHz": 5.48, "highest_NQR_line_MHz": 1.16}, "Pt1": {"Vzz_1e21_V_per_m2": -4.01, "asymmetry": 0.0}, "Pt2": {"Vzz_1e21_V_per_m2": -13.3, "asymmetry": 0.02}, "Ir": {"Vzz_1e21_V_per_m2": -12.6, "asymmetry": 0.0, "Vzz_axis": "along c", "isotope": "191Ir", "quadrupole_coupling_size_MHz": 249, "highest_NQR_line_MHz": 125}, "Sn1": {"Vzz_1e21_V_per_m2": -6.22, "asymmetry": 0.0}, "Sn2": {"Vzz_1e21_V_per_m2": -6.04, "asymmetry": 0.0}, "Sn3": {"Vzz_1e21_V_per_m2": -8.97, "asymmetry": 0.68}}}, "structure": {"cell": {"a": 4.224, "c": 11.552}, "sites": [["Sc", "2g", 0, 0.5, 0.2136], ["Pt", "1a", 0, 0, 0], ["Pt", "2g", 0, 0.5, 0.6422], ["Ir", "1b", 0.5, 0.5, 0], ["Sn", "1c", 0.5, 0.5, 0.5], ["Sn", "1d", 0, 0, 0.5], ["Sn", "2g", 0, 0.5, 0.8613]], "relaxed_in": "r²SCAN", "starting_structure": "a guess, made by putting other elements into a known structure and scaling its cell"}, "ground_state": {"method": "r²SCAN", "program": "dft", "energy_above_hull_meV_per_atom": 278, "magnetic_order": "none"}, "notes_on_the_results": {"notes": ["By Löwdin's projections in the DFT code, Ir's d orbitals hold 8.19 electrons, and dxy + dx²−y² − (dxz + dyz)/2 − dz² is −0.09, with z along the axis of Vzz. These counts move charge from anions to cations, so they compare only between sites with like neighbours, and to about 0.03 electron. A positive imbalance makes Vzz more positive, but uneven p orbitals, which aren't counted, often outweigh it.", "The gradient at Pt1 and Pt2 is what is left of large parts that cancel.", "The gradient at Ir is less sure than the known error says.", "At Sc, Pt1, Pt2, Sn1, Sn2 and Sn3, a coarser mesh of k-points may change the gradient by up to a quarter, or by 0.04 × 10²¹ V/m² where it is small.", "We haven't compared a gradient at Pt1 and Pt2 with measurement, so the known error doesn't cover it.", "The remaining notes are on the crystal's structure and ground state.", "The crystal's relaxation moved far from the starting structure."]}, "run_times": {"this_property": ["r²SCAN single point with electric field gradients (10 atoms, 1,960 k-points): 6.5 min on 4 vCPUs (Intel Xeon).", "r²SCAN single point with electric field gradients on a coarser k-mesh as a check (10 atoms, 968 k-points): 50 s on 4 vCPUs (Intel Xeon).", "r²SCAN single point (10 atoms, 432 k-points): 43 s on 4 vCPUs (AMD EPYC).", "Together these used 32 vCPU-minutes."]}}